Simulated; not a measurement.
{"formula": "RbAg2IBr2", "space_group": "P2_1/m", "property": "relaxed structure and formation energy", "method": {"name": "r²SCAN+rVV10", "program": "dft"}, "notes": ["A learned potential took the relaxation's first steps, and DFT finished it. No distortion of lower symmetry was looked for, except any that an order of spins or orbitals brings, so the crystal may be unstable against one.", "The values with spin–orbit coupling rest on a further run, with no atom moved. All the others leave it out.", "The hull is built from a list of measured and predicted phases of these elements, in the same method. Most of those were relaxed by a learned potential and then loosely by DFT, which in a few left the potential's cell as it was.", "In our tests the cohesive energies of 22 transition metals missed by 0.4 eV per atom on average, and a compound carries its elements' errors in proportion.", "A label such as Br1 counts that element's sites, in the structure's order.", "The formation energy is relative to bcc Rb, fcc Ag, solid I₂ and solid Br₂.", "Our list of phases has no other structure of this formula, so none was compared.", "r²SCAN+rVV10 puts Cu's and Ag's filled d levels too high, so such a compound's gap is typically 1 to 2 eV too narrow, and can close.", "With spin–orbit coupling a gap in r²SCAN+rVV10 is usually too narrow, so it needn't be nearer the real one than the gap without."], "caution": "Some of these results are doubtful; see the notes after them.", "values": {"formation_energy_eV_per_atom": -0.889, "energy_above_hull_meV_per_atom": 14, "cohesive_energy_eV_per_atom": 2.82, "band_gap_eV": 2.35, "gap_is_direct": true, "least_direct_gap_eV": 2.35, "density_g_per_cm3": 5.08, "volume_Å3_per_atom": 32.0, "magnetic_order": "none", "formation_energy_with_spin_orbit_eV_per_atom": -0.883, "band_gap_with_spin_orbit_eV": 2.23, "least_direct_gap_with_spin_orbit_eV": 2.23, "dimensions_of_bonding": 3, "is_polar": false, "nearest_neighbours_Å": {"Ag–Br": 2.69, "Ag–I": 2.9, "Rb–Br": 3.42}, "neighbours": {"Rb": "6 Br (2 at 3.42, 2 at 3.48 and 2 at 3.62 Å) and 3 I (2 at 4.05 and 1 at 4.19 Å)", "Ag": "2 Br at 2.69 and 2.72 Å, 3 Ag (1 at 2.87, 1 at 2.89 and 1 at 2.90 Å) and 2 I at 2.90 and 2.95 Å [AgBr₂I₂ tetrahedron, angles 95 to 121°]", "I": "4 Ag (2 at 2.90 and 2 at 2.95 Å) and 3 Rb (2 at 4.05 and 1 at 4.19 Å)", "Br1": "2 Ag at 2.72 Å (64° apart) and 3 Rb (1 at 3.42 and 2 at 3.48 Å)", "Br2": "2 Ag at 2.69 Å (65° apart) and 3 Rb (1 at 3.42 and 2 at 3.62 Å)"}, "lowest_mixture_of_other_formulas": [{"formula": "Rb2AgBr3", "space_group": "Pnma", "share_of_atoms": 0.5, "formation_energy_eV_per_atom": -1.481, "structure_is_from": "the Materials Project"}, {"formula": "AgI", "space_group": "P6_3mc", "share_of_atoms": 0.333, "formation_energy_eV_per_atom": -0.269, "structure_is_from": "the Materials Project"}, {"formula": "AgBr", "space_group": "Fm-3m", "share_of_atoms": 0.167, "formation_energy_eV_per_atom": -0.436, "structure_is_from": "the Materials Project"}], "energy_above_that_mixture_meV_per_atom": 14}, "structure": {"cell": {"a": 8.016, "b": 5.792, "c": 8.767, "beta": 109.36}, "sites": [["Rb", "2e", 0.1653, 0.25, 0.3486], ["Ag", "4f", 0.3916, 0.0005, 0.8326], ["I", "2e", 0.724, 0.25, 0.9267], ["Br", "2e", 0.0883, 0.25, 0.7102], ["Br", "2e", 0.612, 0.25, 0.4268]], "relaxed_in": "r²SCAN+rVV10", "before_relaxation": {"source": "a calculated one from the Alexandria database", "space_group": "P2_1/m", "cell": {"a": 7.88, "b": 5.997, "c": 10.099, "beta": 110.57}, "sites": [["Rb", "2e", 0.1769, 0.25, 0.4047], ["Ag", "4f", 0.385, 0.0001, 0.8462], ["I", "2e", 0.7223, 0.25, 0.9466], ["Br", "2e", 0.075, 0.25, 0.7134], ["Br", "2e", 0.6044, 0.25, 0.3807]]}}, "notes_on_the_results": {"notes": ["The crystal's relaxation moved far from the starting structure.", "Through its 2 I and 2 Br, Ag shares edges with 3 Ag, and corners with 2 Ag (Ag–I–Ag 88°). That count leaves out Rb.", "No moments survive from a start with parallel spins.", "The band gap is direct, at Γ."], "on_the_method": {"known_error": "On compounds with a large volume per atom in our tests, it missed measured formation enthalpies by 0.06 eV per atom and volumes by 1.7% on average. Its competing phases and elements may have used any of our builds. Put on one zero, their energies agreed within 0.13 meV per atom in nine of ten, but about one magnetic run in fifty ended in another state."}}, "run_times": {"relaxation_and_ground_state": ["The learned potential PET-MAD, first guess at the structure, which DFT may not use (12 atoms): 13 s on 4 vCPUs (AMD EPYC).", "r²SCAN+rVV10 single point, 2 runs (12 atoms): 12 s (18 k-points) and 25 s (24 k-points, spin-polarised) on 4 vCPUs (Intel Xeon).", "r²SCAN+rVV10 single point (12 atoms, 120 k-points): 9 s on 16 vCPUs (Intel Xeon).", "r²SCAN+rVV10 relaxation, 2 runs (12 atoms, 24 k-points): 6 s (2 steps) and 8 s (9 steps) on 16 vCPUs.", "r²SCAN+rVV10 single point with band energies (12 atoms, 24 k-points, bands at 70 k-points): 17 s on 16 vCPUs (Intel Xeon).", "r²SCAN+rVV10 single point with band energies (12 atoms, 24 k-points, bands at 5 k-points): 15 s on 4 vCPUs (Intel Xeon).", "r²SCAN+rVV10+SOC single point with band energies, 2 runs (12 atoms, 18 k-points): 18 s (bands at 13 k-points) and 33 s (with a search for the band edges over many further k-points) on 16 vCPUs (Intel Xeon).", "Together these used 29 vCPU-minutes."]}}